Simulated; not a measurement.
{"formula": "CaPd3Sn2", "space_group": "P6/mmm", "property": "plasma frequency and Fermi velocity", "method": {"name": "r²SCAN", "program": "The DFT code and BoltzTraP2 26.3.1", "known_error": "In our tests on 28 metals, its plasma frequencies missed the measured ones by 13% in the median and were mostly too high, most of all in the magnets Fe and FeSn, at 1.7 and 2.6 times the measured."}, "notes": ["BoltzTraP2 interpolated the bands from 832 irreducible k-points. The sums over the Fermi surface are at 300 K, without spin–orbit coupling. The plasma frequency is Drude's, unscreened. All electrons are taken to have one mean free path λ, which isn't calculated. Correlations that make electrons heavier are left out."], "caution": "The crystal's structure or ground state is in some doubt; see the notes after the results.", "structure": {"cell": {"a": 5.848, "c": 4.198}, "sites": [["Ca", "1a", 0, 0, 0], ["Pd", "3g", 0.5, 0, 0.5], ["Sn", "2c", "1/3", "2/3", 0]], "relaxed_in": "r²SCAN", "starting_structure": "a calculated one from the Alexandria database"}, "values": {"plasma_frequency_eV": 4.92, "rms_fermi_velocity_1e5_m_per_s": 6.3, "resistivity_times_mean_free_path_1e-16_ohm_m2": 14.4, "lowest_plasma_frequency_eV": 3.75, "highest_plasma_frequency_eV": 6.67, "resistivity_times_mean_free_path_along_best_axis_1e-16_ohm_m2": 9.18, "resistivity_times_mean_free_path_along_worst_axis_1e-16_ohm_m2": 20.2}, "ground_state": {"method": "r²SCAN", "program": "dft", "energy_above_hull_meV_per_atom": 56, "magnetic_order": "none"}, "notes_on_the_results": {"notes": ["The plasma frequency is 3.75 eV in the ab plane and 6.67 along c, with a root mean square of 4.92. On their own k-mesh, these sums have 0.48 states per eV and atom at the Fermi level.", "The resistivity times λ is 20.2 × 10⁻¹⁶ Ω m² in the ab plane and 9.18 along c, with a harmonic mean of 14.4.", "The remaining notes are on the crystal's structure and ground state.", "The crystal lies 56 meV per atom above another structure of this formula, one built by analogy with a form of CePd₃Sn₂, in space group Pnma."]}, "run_times": {"this_property": ["r²SCAN single point with band energies, 2 runs (6 atoms, 490 k-points): 10 s (bands at 144 k-points) and 24 s (bands at 60 k-points) on 4 vCPUs (Intel Xeon).", "r²SCAN single point with band energies, 5 runs (6 atoms, 490 k-points): from 8 s (bands at 320 k-points) to 17 s (bands at 832 k-points) on 16 vCPUs (Intel Xeon), summing to 63 s.", "BoltzTraP2, band interpolation and Boltzmann transport, 4 runs (6 atoms, 4 bands): from 10 s (60 irreducible k-points) to 21 s (832 irreducible k-points) on 4 vCPUs (AMD EPYC), summing to 55 s.", "Together these used 23 vCPU-minutes."]}}